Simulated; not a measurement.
{"formula": "RbYTiS4", "space_group": "P2_1/m", "property": "effective masses", "method": {"name": "r²SCAN+rVV10 without spin–orbit coupling or phonons, as the bare bands' conductivity masses, averaged over each edge's carriers at 300 K", "program": "The DFT code and BoltzTraP2 26.3.1", "known_error": "In our tests against HSE06 with spin–orbit coupling, r²SCAN's mean masses were 8% off for the electrons of 12 semiconductors and 13% off for the holes of nine, which were mostly too light."}, "notes": ["A carrier's mass is the harmonic mean over directions.", "The distance to the next band is the least at one k-point, among the states within 0.1 eV of the edge.", "Coordinates of k are in the reciprocal axes of the conventional cell.", "The remaining notes are on the crystal's structure and ground state.", "The gap in r²SCAN+rVV10 is typically 20 to 30% too narrow, by our tests."], "structure": {"cell": {"a": 6.561, "b": 6.679, "c": 8.972, "beta": 108.9}, "sites": [["Rb", "2e", 0.2382, 0.25, 0.4414], ["Y", "2e", 0.2832, 0.25, 0.9522], ["Ti", "2e", 0.7295, 0.25, 0.8299], ["S", "2e", 0.934, 0.25, 0.6738], ["S", "2e", 0.9462, 0.25, 0.0765], ["S", "4f", 0.4906, 0.5052, 0.7969]], "relaxed_in": "r²SCAN+rVV10", "starting_structure": "a calculated one from the Alexandria database"}, "values": {"electron_mass_mₑ": 2.5, "electron_masses_by_direction_mₑ": {"along b": 1.1, "at 6° from the normal to the ab plane": 5.6, "at 6° from a": 6.4}, "electron_density_of_states_mass_mₑ": 4.2, "effective_density_of_conduction_states_at_300_K_per_cm3": 2.2e+20, "conduction_bottom_at": "near k = (0.29, 0, −0.04)", "distance_to_the_next_conduction_band_eV": 0.05, "hole_mass_mₑ": 1.4, "hole_masses_by_direction_mₑ": {"along b": 0.53, "at 4° from a": 4.7, "at 4° from the normal to the ab plane": 14}, "hole_density_of_states_mass_mₑ": 3.1, "effective_density_of_valence_states_at_300_K_per_cm3": 1.4e+20, "valence_top_at": "zone-boundary point k = (0.5, 0, 0)", "distance_to_the_next_valence_band_eV": 0.12}, "ground_state": {"method": "r²SCAN+rVV10", "program": "dft", "energy_above_hull_meV_per_atom": 40, "magnetic_order": "none"}, "run_times": {"this_property": ["r²SCAN+rVV10 single point with band energies, 5 runs (14 atoms, 24 k-points): from 10 s (bands at 50 k-points) to 25 s (bands at 280 k-points) on 16 vCPUs (Intel Xeon), summing to 90 s.", "r²SCAN+rVV10 single point with band energies (14 atoms, 24 k-points, bands at 2 k-points): 11 s on 4 vCPUs (Intel Xeon).", "BoltzTraP2, band interpolation and Boltzmann transport (14 atoms, 8 bands, 546 irreducible k-points): 7 s on 4 vCPUs (AMD EPYC).", "Together these used 25 vCPU-minutes."]}}